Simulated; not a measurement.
{"formula": "HgI2", "space_group": "Cmc2_1", "property": "relaxed structure and formation energy", "method": {"name": "r²SCAN+rVV10", "program": "dft", "known_error": "On crystals of molecules or chains in our tests, it missed measured formation enthalpies by 0.07 eV per atom and volumes by 3% on average. Its competing phases and elements may have used any of our builds. Put on one zero, their energies agreed within 0.13 meV per atom in nine of ten, but about one magnetic run in fifty ended in another state."}, "notes": ["A learned potential took the relaxation's first steps, and DFT finished it. No distortion of lower symmetry was looked for, except any that an order of spins or orbitals brings, so the crystal may be unstable against one.", "The values with spin–orbit coupling rest on a further run, with no atom moved. All the others leave it out.", "The hull is built from a list of measured and predicted phases of these elements, in the same method. Most of those were relaxed by a learned potential and then loosely by DFT, which in a few left the potential's cell as it was.", "The cohesive energy is relative to free atoms, and not to free molecules.", "A label such as I1 counts that element's sites, in the structure's order.", "In a crystal of molecules, the gap in r²SCAN+rVV10 was typically 35 to 45% narrower than by G₀W₀ in our tests.", "With spin–orbit coupling a gap in r²SCAN+rVV10 is usually too narrow, so it needn't be nearer the real one than the gap without."], "structure": {"cell": {"a": 4.594, "b": 7.441, "c": 13.777}, "sites": [["Hg", "4a", 0, 0.1531, 0], ["I", "4a", 0, 0.1049, 0.3664], ["I", "4a", 0, 0.4118, 0.1335]], "relaxed_in": "r²SCAN+rVV10", "before_relaxation": {"source": "a measured one from the Crystallography Open Database", "space_group": "Cmc2_1", "cell": {"a": 4.734, "b": 7.408, "c": 13.943}, "sites": [["Hg", "4a", 0, 0.1586, 0], ["I", "4a", 0, 0.0931, 0.3672], ["I", "4a", 0, 0.4106, 0.1329]]}}, "values": {"formation_energy_eV_per_atom": -0.332, "energy_above_hull_meV_per_atom": 0, "cohesive_energy_eV_per_atom": 1.55, "band_gap_eV": 2.07, "gap_is_direct": false, "least_direct_gap_eV": 2.29, "density_g_per_cm3": 6.41, "volume_Å3_per_atom": 39.24, "magnetic_order": "none", "formation_energy_with_spin_orbit_eV_per_atom": -0.325, "band_gap_with_spin_orbit_eV": 1.85, "least_direct_gap_with_spin_orbit_eV": 2.01, "dimensions_of_bonding": 0, "is_polar": true, "nearest_neighbours_Å": {"Hg–I": 2.66}, "neighbours": {"Hg": "6 I (2 at 2.66 and 4 at 3.45 Å, the nearest two 180° apart)", "I1": "3 Hg (1 at 2.66 and 2 at 3.45 Å)", "I2": "3 Hg (1 at 2.66 and 2 at 3.45 Å)"}, "lowest_mixture_of_other_formulas": [{"formula": "HgI3", "space_group": "C2", "share_of_atoms": 0.533, "formation_energy_eV_per_atom": -0.241, "structure_is_from": "OQMD"}, {"formula": "Hg3I4", "space_group": "C2/m", "share_of_atoms": 0.467, "formation_energy_eV_per_atom": -0.286, "structure_is_from": "Alexandria"}], "energy_above_that_mixture_meV_per_atom": -70}, "measured": ["Measured at an unlisted temperature: a = 4.734 Å, b = 7.408 Å and c = 13.943 Å (Hostettler et al., Helvetica Chimica Acta 86, 1410, 2003; COD 1535615). The relaxed volume is 3.7% smaller. In the measured cell, the relaxed fractional coordinates put every atom within 0.09 Å of its measured place.", "Measured: band gap 2.39 eV (β).", "Measured on HgI2 (tetragonal, P42/nmc): band gap 2.13 eV (298 K).", "Measured on HgI2 (tetragonal (red), P42/nmc): band gap 2.1 eV (single crystal).", "Measured on HgI2 (P42/nmc): band gap 2.13 eV (300 K).", "Measured on HgI2 (P42/nmc): cohesive energy 91.1 kcal/mol (298 K).", "Measured on HgI2 (P42/nmc): cohesive energy 1.31 eV per atom (heats of formation).", "Measured: density 6.094 g/cm³ (β (yellow, orthorhombic)).", "Measured: formation enthalpy -24.6 kcal/mol (yellow, 298 K).", "Measured: formation enthalpy -102.9 kJ/mol (yellow, 298 K).", "Measured: formation enthalpy -24.55 kcal/mol, or -0.3549 eV/atom (yellow, 298 K).", "Measured: volume 40.75 Å³/atom (diffraction)."], "notes_on_the_results": {"notes": ["Through its 6 I, Hg shares edges with 6 Hg.", "The strongest bonds, judged by their lengths, form separate HgI₂ groups, and the shortest contact between those is Hg–I at 3.45 Å.", "The formation energy is relative to solid Hg and solid I₂.", "Another structure of this formula, a measured one (COD 1010063) in space group P4_2/nmc, lies 3 meV per atom above the crystal, which counts as a tie, and its volume is about 3% larger.", "No moments survive from a start with parallel spins.", "The band gap is indirect, from a point near k = (0, 0, 0.33) to the zone-boundary point k = (0, 1, 0). The least direct gap lies at a point near k = (0, 0.88, 0). Here k is in the reciprocal axes of the conventional cell."]}, "run_times": {"relaxation_and_ground_state": ["r²SCAN+rVV10 single point, 2 runs (6 atoms): 12 s (24 k-points) and 32 s (42 k-points, spin-polarised) on 4 vCPUs (Intel Xeon).", "r²SCAN+rVV10 relaxation (6 atoms, 42 k-points, 8 steps): 36 s on 4 vCPUs (Intel Xeon).", "r²SCAN+rVV10 relaxation (6 atoms, 225 k-points, 2 steps): 6 s on 16 vCPUs (Intel Xeon).", "r²SCAN+rVV10 single point with band energies, 4 runs (6 atoms, 42 k-points): from 20 s (bands at 14 k-points) to 39 s (bands at 84 k-points) on 4 vCPUs (Intel Xeon), summing to 1.9 min.", "r²SCAN+rVV10+SOC single point with band energies, 2 runs (6 atoms, 24 k-points): 18 s (bands at 14 k-points) and 19 s (with a search for the band edges over many further k-points) on 16 vCPUs (Intel Xeon).", "Together these used 24 vCPU-minutes."]}}